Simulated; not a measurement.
{"property": "core-level binding energies and their shifts (XPS)", "surface": "α-cristobalite SiO₂(101) with 4.9 single silanols per nm²", "species": "What this step leaves on the surface.", "step": "Co-reactant's ligand exchange, on α-cristobalite SiO₂(101) with 4.9 single silanols per nm²: first Hf(NEtMe)₄ binds at O–H and loses NEtMe as HNEtMe; and in this step H₂Se replaces the grafted group's NEtMe with SeH, releasing HNEtMe", "equation": "O–Hf(NEtMe)₃* + H₂Se → O–Hf(NEtMe)₂(SeH)* + HNEtMe", "notation": "A star marks what is bound to the surface. The atoms before a grafted atom count the surface's hydrogens that its ligands have taken, and it may be bonded to more. NEtMe is ethylmethylamido.", "molecules": ["Hf(NEtMe)₄, tetrakis(ethylmethylamido)hafnium (TEMAH)", "H₂Se, hydrogen selenide", "HNEtMe, ethylmethylamine"], "structure_from": "r²SCAN+rVV10 in our DFT code relaxed it, after a search with a learned potential. Nothing here shows that the step occurs, and the product may have lower forms.", "series": ["Core levels after a step on α-cristobalite SiO₂(101) with 4.9 single silanols per nm²: first HfL₄ binds at O–H and loses L as HL; and in this step H₂Se replaces the grafted group's L with SeH, releasing HL, changing the ligand L", "Core levels after a step on α-cristobalite SiO₂(101) with 4.9 single silanols per nm²: first Hf(NEtMe)₄ binds at O–H and loses NEtMe as HNEtMe; and in this step HY replaces the grafted group's NEtMe with Y, releasing HNEtMe, changing the molecule HY"], "slab": "The slab was cut from the bulk crystal, with two sheets of tetrahedra. Its lowest layers are held at the bulk's places, and their cut bonds are capped with H. Its top was annealed with the learned potential PET-MAD-S 1.6, and r²SCAN+rVV10 then chose among several forms. Here its cell has 64 O, 32 Si, 32 H, Hf, 6 C, 2 N and Se in all, on 1.63 nm², which makes 0.61 of the added species per nm².", "definition": "A binding energy is the energy that takes one electron out of that atom's core shell, with the other electrons relaxed and the nuclei held, as in the main line of an X-ray photoelectron spectrum (XPS). It counts from the clean face's vacuum level, with the substrate's own lines held where they are on the clean face, as spectra are aligned in practice. A measured spectrum counts from the sample's Fermi level, and so lies several eV lower, so it's the distances between the lines here, the substrate's included, that compare with one. A shift is this line less the other, so that a positive one is a higher binding energy. Its initial-state part is the change in the depth of the shell's Kohn–Sham level without a hole, and its final-state part is the rest, which is negative where the hole is better screened. Satellites, multiplets and vibrations are left out.", "method": "Plane-wave PAW DFT in VASP 6.6.1, in r²SCAN, HSE06 and PBEsol, all on that one structure, with a cutoff of 450 eV, real-space projectors, Gaussian smearing of 0.05 eV, the Γ point, and the Coulomb kernel cut off across the vacuum. The PAW files are O, Si_GW, H, Hf_sv_GW, C, N_GW and Se_GW. Each energy is the difference of two self-consistent total energies, with and without the hole (ΔSCF). The hole is spherical and has no spin, and the rest of the core is frozen. The runs have no spin. The electron leaves the slab. Our own classical correction turns the thin slab, with a hole in every cell, into a thick solid with one hole. It treats the hole as a charge in a layered dielectric (after Komsa and Pasquarello, Phys. Rev. Lett. 110, 095505, 2013), whose permittivity is the slab's own answer to a field in r²SCAN. With a hole the bands' fillings are held, with few or no empty bands, so VASP's warnings of too few bands and of their order are expected. The energy is minimised until a step gains under 3 meV, or for at most 16 steps (twice, if those still gain over 30), in PBEsol from the ground state's orbitals, and then in each other functional from the last one's. That aims at the state which grows out of the ground state, though where the hole pulls an empty level down, electrons can drift into it. Charges are Bader's, from critic2, and count the hole's own. They're only a rough guide to a shift, since a hole makes its atom's basin swell, and the border between two atoms of one element moves easily. So a species' gain of Bader electrons overstates what the hole draws from the slab, most of all where its atom is bonded to the surface. A bond here is a distance within about 0.4 Å of the sum of two covalent radii.", "scale": "The calculation gives only differences, so each functional is made to match one measured line of each element, which no shift depends on: Hf 4f7/2 at 14.2 eV from the Fermi level in hafnium (as given by the X-Ray Data Booklet), with HSE06 made to match r²SCAN on HfCl4 gas instead; Se 3d5/2 at 53.1 eV from the Fermi level in 2H-NbSe₂ (as given by Merentsov et al., 2023), with HSE06 made to match r²SCAN on H2Se gas instead; N 1s at 405.52 eV in NH3 gas (as given by Jana and Herbert, 2023); C 1s at 290.84 eV in CH4 gas (as given by Wang and Chong, 2025); O 1s at 539.9 eV in H2O gas (as given by Ozaki et al., 2016); Si 2p3/2 at 107.1 eV in SiH4 gas (our estimate from the 107.3 eV that Ozaki et al., 2016 give for Si 2p, which we take for the doublet's centre). ", "known_errors": "Our lab check was on OH, water and small molecules on oxides, half of them on TiO₂. r²SCAN missed 14 measured shifts between two lines of one element in one sample by 0.30 eV on average, or 11% of their mean size (HSE06 by 0.31 eV and PBEsol by 0.29 eV), and by 1.1 at most, and had the right sign in 14 of the 14 of 0.2 eV or more. It missed 4 distances between lines of unlike elements by 0.34 eV on average, or 0.16% (HSE06 by 0.26 eV and PBEsol by 0.53 eV), and by 0.5 at most. That met our own marks. It had no case like this one, with such a species on this sort of substrate, so these values' errors may be larger. A transition metal's own line in a compound is less sure: r²SCAN missed 6 measured shifts of Ti, Cr, Fe and Co between gases by 0.45 eV on average, or 18% (HSE06 by 0.30 eV). The scale of Hf and Se is set in a metallic crystal, and carries over to other materials less well. On such scales r²SCAN's binding energies of gases were off from measurements by -0.1 to +0.1 eV for Sn, -1.2 to -0.3 eV for Ti, -1.1 to -0.3 eV for Cr, +0.3 to +0.4 eV for Fe and +0.2 to +0.9 eV for Co (at most 0.3%), and no other element was tested. A distance between such a line and another element's has that error too, and shifts between like compounds should be surer. On the molecules by which we chose the PAW files, r²SCAN's shifts differed on average from those of all-electron PySCF, whose whole core relaxes, by 0.04 eV for Hf (2%; 3 molecules; 0.25 eV in the final-state part alone), 0.03 eV for Se (2%; 2 molecules; 0.03 eV in the final-state part alone), 0.04 eV for N (1%; 8 molecules; 0.02 eV in the final-state part alone), 0.05 eV for C (1%; 10 molecules; 0.03 eV in the final-state part alone), 0.03 eV for O (2%; 8 molecules; 0.05 eV in the final-state part alone) and 0.18 eV for Si (7%; 6 molecules; 0.11 eV in the final-state part alone). In tests on a few insulators and semiconductors, a line moved by 0.03 eV on average and 0.16 at most with the holes twice as far apart, at the same coverage (21 holes, in PBEsol); by 0.03 eV on average and 0.10 at most with a thicker slab (9 holes, in PBEsol); by 0.01 eV on average and 0.08 at most with a finer k-mesh (15 holes, in PBEsol); by 0.03 eV on average and 0.13 at most with a cutoff of 600 eV and exact projectors (9 holes, in r²SCAN). Between our thin slabs of one compound, the distance of the substrate's own lines from each other varies by up to about 0.4 eV (0.7 in SrTiO₃). No shift of a surface species from a free molecule was checked against measurements, and such a one also has the error of the face's vacuum level. The lines are for this coverage, and include the field of the species in the other cells. In three PBEsol tests outside metals, a quarter of the coverage moved a line by 0.14 to 0.37 eV, or 14 to 27% of the species' change to the vacuum level. A line also depends on its structure: bonds 0.02 Å shorter moved one molecule's Hf 4f by 0.22 eV.", "doubts_on_the_structure": ["Each line's atom is described by its bonds in the structure that was used."], "substrate": {"about": "Its own lines are of a hole on one atom near the clean slab's middle, which is only 4 Å under its outermost atoms, moved by their initial-state shifts to the mean of that element's atoms there.", "binding_energy_eV": {"Si 2p3/2": {"r²SCAN": 108.64, "HSE06": 108.69, "PBEsol": 108.4}, "O 1s": {"r²SCAN": 537.97, "HSE06": 537.95, "PBEsol": 537.94}}, "electronic_permittivity_in_the_slab's_middle_in_r²SCAN": 2.2, "change_of_the_vacuum_level_from_the_clean_face's_in_r²SCAN_eV": -0.12}, "lines": [{"line": "Hf 4f7/2", "atom": "Hf1", "which_is": "Hf in C6H17HfN2Se, bonded to 2 N and Se, and to 2 O of the surface", "atoms_like_it_with_itself": 1, "bond_lengths_ang": {"N": [2.01, 2.02], "Se": [2.64], "surface O": [1.98, 2.48]}, "height_over_the_clean_face's_outermost_heavy_atom_ang": 1.4, "binding_energy_eV": {"r²SCAN": 21.02, "HSE06": 21.02, "PBEsol": 20.72}, "shifts": [{"from": "free Hf(NEtMe)4's Hf bonded to 4 N", "eV": {"r²SCAN": 0.89, "HSE06": 0.89, "PBEsol": 0.85}, "initial-state_part_in_r²SCAN_eV": 1.36, "final-state_part_in_r²SCAN_eV": -0.47}], "in_r²SCAN": {"bader_charge_without_and_with_the_hole_e": [2.35, 2.33], "species'_gain_of_bader_electrons_with_the_hole": 0.21, "correction_for_the_hole's_images_already_included_eV": 2.24}}, {"line": "Se 3d5/2", "atom": "Se2", "which_is": "Se in C6H17HfN2Se, bonded to H and Hf", "atoms_like_it_with_itself": 1, "bond_lengths_ang": {"H": [1.47], "Hf": [2.64]}, "hydrogen_bonds": ["accepted from O, 2.27 Å from the H"], "height_over_the_clean_face's_outermost_heavy_atom_ang": 2.0, "binding_energy_eV": {"r²SCAN": 59.95, "HSE06": 60.0, "PBEsol": 59.72}, "shifts": [{"from": "free H2Se's Se bonded to 2 H", "eV": {"r²SCAN": -2.52, "HSE06": -2.47, "PBEsol": -2.49}, "initial-state_part_in_r²SCAN_eV": -0.78, "final-state_part_in_r²SCAN_eV": -1.74}], "in_r²SCAN": {"bader_charge_without_and_with_the_hole_e": [-0.49, -0.13], "species'_gain_of_bader_electrons_with_the_hole": 0.14, "correction_for_the_hole's_images_already_included_eV": 2.23}}, {"line": "N 1s", "atom": "N3", "which_is": "N in C6H17HfN2Se, bonded to 2 C and Hf", "atoms_like_it_with_itself": 2, "bond_lengths_ang": {"C": [1.45, 1.46], "Hf": [2.01]}, "height_over_the_clean_face's_outermost_heavy_atom_ang": 2.6, "binding_energy_eV": {"r²SCAN": 402.76, "HSE06": 402.8, "PBEsol": 402.96}, "shifts": [{"from": "free Hf(NEtMe)4's N bonded to 2 C and Hf", "eV": {"r²SCAN": 0.01, "HSE06": -0.01, "PBEsol": 0.02}, "initial-state_part_in_r²SCAN_eV": 0.59, "final-state_part_in_r²SCAN_eV": -0.58}], "in_r²SCAN": {"bader_charge_without_and_with_the_hole_e": [-1.27, -1.19], "species'_gain_of_bader_electrons_with_the_hole": 0.12, "correction_for_the_hole's_images_already_included_eV": 2.28}}, {"line": "C 1s", "atom": "C4", "which_is": "C in C6H17HfN2Se, bonded to 2 H, N and C", "atoms_like_it_with_itself": 2, "bond_lengths_ang": {"H": [1.1, 1.1], "N": [1.46], "C": [1.53]}, "height_over_the_clean_face's_outermost_heavy_atom_ang": 2.1, "binding_energy_eV": {"r²SCAN": 290.55, "HSE06": 290.58, "PBEsol": 290.56}, "shifts": [{"from": "free Hf(NEtMe)4's C bonded to 2 H, N and C", "eV": {"r²SCAN": -0.27, "HSE06": -0.28, "PBEsol": -0.28}, "initial-state_part_in_r²SCAN_eV": 0.35, "final-state_part_in_r²SCAN_eV": -0.62}], "in_r²SCAN": {"bader_charge_without_and_with_the_hole_e": [0.4, -0.73], "species'_gain_of_bader_electrons_with_the_hole": 0.07, "correction_for_the_hole's_images_already_included_eV": 2.26}}, {"line": "C 1s", "atom": "C5", "which_is": "C in C6H17HfN2Se, bonded to 3 H and N", "atoms_like_it_with_itself": 2, "bond_lengths_ang": {"H": [1.09, 1.1, 1.1], "N": [1.45]}, "height_over_the_clean_face's_outermost_heavy_atom_ang": 4.0, "binding_energy_eV": {"r²SCAN": 290.6, "HSE06": 290.61, "PBEsol": 290.58}, "shifts": [{"from": "free Hf(NEtMe)4's C bonded to 3 H and N (the mean of 4 such atoms, at 290.79 eV in r²SCAN, which lie from 290.73 to 290.92)", "eV": {"r²SCAN": -0.19, "HSE06": -0.2, "PBEsol": -0.18}, "initial-state_part_in_r²SCAN_eV": 0.2, "final-state_part_in_r²SCAN_eV": -0.39}], "in_r²SCAN": {"bader_charge_without_and_with_the_hole_e": [0.45, -0.75], "species'_gain_of_bader_electrons_with_the_hole": 0.09, "range_of_the_like_atoms'_initial-state_shifts_from_this_one_eV": [0.0, 0.26], "correction_for_the_hole's_images_already_included_eV": 2.38}}, {"line": "C 1s", "atom": "C6", "which_is": "C in C6H17HfN2Se, bonded to 3 H and C", "atoms_like_it_with_itself": 2, "bond_lengths_ang": {"H": [1.09, 1.09, 1.09], "C": [1.53]}, "height_over_the_clean_face's_outermost_heavy_atom_ang": 1.7, "binding_energy_eV": {"r²SCAN": 289.69, "HSE06": 289.69, "PBEsol": 289.69}, "shifts": [{"from": "free Hf(NEtMe)4's C bonded to 3 H and C", "eV": {"r²SCAN": -0.42, "HSE06": -0.42, "PBEsol": -0.42}, "initial-state_part_in_r²SCAN_eV": 0.2, "final-state_part_in_r²SCAN_eV": -0.62}], "in_r²SCAN": {"bader_charge_without_and_with_the_hole_e": [-0.01, -1.06], "species'_gain_of_bader_electrons_with_the_hole": 0.05, "range_of_the_like_atoms'_initial-state_shifts_from_this_one_eV": [0.0, 0.14], "correction_for_the_hole's_images_already_included_eV": 2.23}}, {"line": "O 1s", "atom": "O7", "which_is": "surface O bonded to H and Si, and to Hf of the species", "atoms_like_it_with_itself": 1, "bond_lengths_ang": {"H": [0.97], "Si": [1.66], "species Hf": [2.48]}, "height_over_the_clean_face's_outermost_heavy_atom_ang": 0.0, "binding_energy_eV": {"r²SCAN": 538.92, "HSE06": 538.93, "PBEsol": 538.8}, "shifts": [{"from": "the substrate's own line", "eV": {"r²SCAN": 0.95, "HSE06": 0.97, "PBEsol": 0.86}, "initial-state_part_in_r²SCAN_eV": 0.87, "final-state_part_in_r²SCAN_eV": 0.08}], "in_r²SCAN": {"bader_charge_without_and_with_the_hole_e": [-1.49, -0.91], "correction_for_the_hole's_images_already_included_eV": 2.11}}, {"line": "O 1s", "atom": "O8", "which_is": "surface O bonded to Si, and to Hf of the species", "atoms_like_it_with_itself": 1, "bond_lengths_ang": {"Si": [1.6], "species Hf": [1.98]}, "height_over_the_clean_face's_outermost_heavy_atom_ang": -0.3, "binding_energy_eV": {"r²SCAN": 536.37, "HSE06": 536.35, "PBEsol": 536.4}, "shifts": [{"from": "the substrate's own line", "eV": {"r²SCAN": -1.6, "HSE06": -1.6, "PBEsol": -1.54}, "initial-state_part_in_r²SCAN_eV": -0.89, "final-state_part_in_r²SCAN_eV": -0.71}], "in_r²SCAN": {"bader_charge_without_and_with_the_hole_e": [-1.48, -0.84], "correction_for_the_hole's_images_already_included_eV": 2.11}}], "agreement_of_the_functionals": {"shifts_whose_sign_they_agree_on": 7, "shifts_whose_sign_they_disagree_on": 0, "other_shifts_within_0.1_eV_of_zero_in_one_or_more": 1, "their_mean_span": "0.04 eV, or 5% of the shifts' mean size"}, "clean_face's_top_atoms'_binding_energies_in_r²SCAN_eV": ["O bonded to H and Si, 0.3 Å deep: 538.52", "O bonded to 2 Si, 1.3 Å deep: 538.13", "O bonded to 2 Si, 1.9 Å deep: 538.04", "O bonded to 2 Si, 2.9 Å deep: 537.98"], "structure": {"about": "In Å, with z along the outward normal. The atoms with lines are numbered, and the rest of the species and the slab's nearest atoms follow.", "cell_ang": [[12.857, 0.0, 0.0], [-2.052, 12.692, 0.0], [0.0, 0.0, 23.0]], "atoms": ["Hf1 0.00 0.00 0.00", "Se2 0.70 2.46 0.65", "N3 -1.58 0.07 1.24", "C4 -2.80 0.71 0.75", "C5 -1.72 -0.47 2.58", "C6 -3.91 -0.27 0.37", "O7 2.04 0.05 -1.39", "O8 -1.03 -0.29 -1.66", "H -4.24 -0.85 1.23", "H -3.55 -0.96 -0.39", "H -4.77 0.27 -0.03", "H -2.55 1.31 -0.14", "H -3.16 1.43 1.50", "H -0.78 -0.91 2.90", "H -2.49 -1.24 2.64", "H -1.99 0.32 3.29", "C -0.56 -3.26 0.25", "C 0.67 -2.89 1.05", "N 1.04 -1.50 0.88", "C 2.31 -1.18 1.51", "H -0.81 -4.31 0.37", "H -0.39 -3.07 -0.81", "H -1.43 -2.67 0.56", "H 1.51 -3.53 0.73", "H 0.51 -3.10 2.12", "H 3.14 -1.77 1.07", "H 2.29 -1.40 2.58", "H 2.56 -0.12 1.40", "H 1.77 2.68 -0.33", "H 2.36 -0.87 -1.30", "Si -1.39 -0.83 -3.12", "Si 2.38 0.81 -2.82", "H -1.00 3.15 -0.70", "H -3.93 3.00 -1.35", "O -1.73 3.42 -1.31", "O 1.07 1.68 -3.14", "O -0.57 -2.21 -3.38", "O -0.94 0.28 -4.23", "O 2.61 -0.32 -3.95", "O 2.56 -3.26 -1.72", "O 3.66 1.79 -2.69", "O -2.95 -1.23 -3.35", "O -1.75 -4.55 -2.72", "H 3.47 -3.31 -1.38", "Si -0.69 -3.78 -3.67", "O -5.49 -1.37 -2.70", "O 0.78 -4.38 -3.38", "O -4.85 3.01 -1.66", "Si -0.13 1.67 -4.24", "O -4.29 0.96 -3.28", "Si -4.41 -0.61 -3.63"]}, "run_times": ["the ground state of a slab in VASP, in PBEsol and then r²SCAN and then HSE06, with its answer to a field (138 atoms): 2,187 s on 16 vCPUs (AMD EPYC).", "a core hole of a slab in VASP, in PBEsol and then r²SCAN and then HSE06, 8 runs (138 atoms): 933 to 1,602 s each on 16 vCPUs (AMD EPYC, Intel Xeon)."]}